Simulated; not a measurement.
{"material": "amorphous Sn₅₅Si₂₈In₁₇ oxide", "family": "amorphous oxide semiconductors", "design": {"base": "Sn", "second": "In", "second_percent": 17, "third": "Si", "third_percent": 28, "fourth": null, "fourth_percent": 0}, "nominal_atomic_percent": {"In": 5.83, "O": 65.69, "Si": 9.61, "Sn": 18.87}, "method": "One cell of this glass, which learned potentials quenched from the melt and DFT then relaxed. One cell's values scatter about the glass's. Springs kept the hot anions from pairing. So fast a quench leaves more disorder than a real glass has, and the composition may really crystallise or unmix. VASP then calculated the cells in r²SCAN+rVV10 at one k-point, without spin. A cell counts as relaxed if no force is over 0.15 eV/Å. A learned potential proposes how the ions follow a strain or a field, and directions in which it slides are pinned. That can leave one cell's modulus a fifth too high. The moduli are Voigt's averages, an upper bound. Neighbours are counted within 1.32 times the cation's usual distance to its three nearest anions, and their means are over the cations. The mean bond length averages each kind of bond's median. The formation energy is from the elements' crystals and molecules, whose runs had their own cutoff and k-meshes, with no correction. The electrons' responses are plain r²SCAN's. The spectrum is of independent electrons on a finer mesh, with the empty bands raised by HSE06's shift. Tauc's line is fitted where α is 30,000 to 200,000 per cm, and no gap is given where it ends well below the cells' lowest transitions. The index is at 633 nm, from ε∞ in a finite field, with that spectrum's dispersion.", "check_against_measurements": {"summary": "Against measurements on dense films and bulk glasses of oxides and oxynitrides, this method's mean error, and its root-mean-square error in a change, were: density 1% low and 5% (45 cases); Young's modulus 18% low and 21% (29 cases); index 1% high and 3% (34 cases); dielectric constant κ 3% low and 37% (76 cases); Tauc gap 13% low and 23% (31 cases, and 1 with no value). Over amorphous materials of all sorts, they were 1% high and 2% for 50 bond lengths, and 1% high and 13% for 53 coordination numbers. No formation energy or thermal conductivity was compared.", "properties": {"density": {"bar": "met", "least_change_taken_as_resolved": "12%"}, "Young's modulus": {"bar": "missed, with an error in a change of 21% (23% among films), against a bar of 11% and 64% for predicting no change", "least_change_taken_as_resolved": "26%"}, "refractive index": {"bar": "missed, with an error in a change of 4.1% among films, against a bar of 3.5% and 19% for predicting no change", "least_change_taken_as_resolved": "7%"}, "dielectric constant κ": {"bar": "missed, with an error in a change of 37% (45% among films), against a bar of 15% and 90% for predicting no change", "least_change_taken_as_resolved": "57%"}, "mean bond length": {"bar": "missed, with an error in a change of 2.7% among films, against a bar of 2% and 22% for predicting no change", "least_change_taken_as_resolved": "4%"}, "mean coordination number": {"bar": "missed, with an error in a change of 13% (15% among films), against a bar of 10% and 69% for predicting no change", "least_change_taken_as_resolved": "17%"}}}, "atoms_in_the_cell": {"In": 6, "O": 65, "Si": 9, "Sn": 19}, "density_g_per_cm3": 5.244, "youngs_modulus_gpa": 91.0, "mean_coordination": 5.088, "mean_bond_length_angstrom": 1.988, "formation_energy_ev_per_atom": -2.037, "bulk_modulus_gpa": 68.302, "shear_modulus_gpa": 35.604, "failures": [], "structure_from_the_learned_potential": {"cubic_cell_side_angstrom": 11.06, "positions_angstrom": {"In": [[1.555, 7.447, 2.523], [3.691, 9.12, 7.441], [9.04, 9.141, 2.728], [5.29, 9.427, 10.394], [8.273, 7.128, 6.302], [10.653, 1.093, 0.858]], "O": [[1.285, 1.036, 2.038], [10.941, 5.025, 9.387], [1.984, 10.587, 4.287], [5.637, 1.706, 4.56], [8.347, 9.386, 6.519], [5.318, 1.838, 9.794], [9.064, 5.474, 11.0], [4.354, 1.619, 1.719], [10.689, 0.577, 3.927], [6.449, 5.438, 0.594], [9.376, 1.548, 10.254], [4.934, 7.809, 1.019], [0.144, 2.588, 5.691], [4.765, 10.555, 8.635], [1.827, 2.812, 0.066], [10.253, 9.98, 8.69], [6.372, 8.231, 5.852], [5.523, 7.167, 3.475], [4.653, 1.61, 7.116], [5.438, 4.69, 8.899], [5.366, 4.429, 3.249], [0.021, 9.147, 3.141], [3.572, 5.574, 5.003], [0.542, 5.418, 0.948], [7.251, 9.788, 3.912], [6.707, 5.566, 6.048], [9.236, 8.038, 10.61], [2.816, 5.784, 9.85], [9.852, 3.332, 7.844], [9.079, 10.893, 1.406], [9.252, 1.041, 6.797], [7.594, 3.513, 9.437], [7.355, 10.681, 9.524], [10.074, 3.235, 0.973], [2.715, 8.074, 4.111], [6.262, 10.345, 0.914], [4.423, 7.078, 7.256], [0.537, 6.462, 4.129], [6.6, 0.036, 6.28], [9.043, 7.445, 4.257], [1.282, 5.116, 6.822], [1.04, 0.204, 10.47], [10.992, 9.822, 5.786], [7.072, 2.375, 0.867], [0.521, 1.433, 8.028], [2.917, 1.352, 9.09], [4.18, 9.767, 5.604], [1.871, 10.146, 8.36], [1.951, 8.112, 6.71], [0.807, 7.855, 9.244], [6.968, 2.659, 6.679], [9.6, 5.217, 5.455], [10.279, 7.245, 7.007], [8.486, 5.692, 7.95], [3.324, 10.309, 0.173], [4.349, 4.157, 0.661], [2.907, 5.916, 1.895], [0.601, 3.713, 2.974], [0.957, 8.061, 0.681], [7.582, 8.036, 1.759], [6.25, 7.553, 9.672], [2.837, 2.48, 4.357], [9.672, 5.393, 2.72], [3.646, 8.327, 9.488], [4.245, 9.962, 3.023]], "Si": [[10.478, 2.053, 6.995], [0.372, 10.248, 4.322], [7.033, 9.701, 5.545], [10.686, 4.402, 1.927], [9.963, 6.103, 4.165], [3.302, 9.618, 4.278], [5.943, 1.555, 6.107], [1.494, 0.592, 8.92], [4.481, 1.105, 8.642]], "Sn": [[4.481, 2.702, 3.348], [1.968, 6.467, 5.62], [1.951, 9.107, 10.353], [10.472, 5.228, 7.349], [4.945, 5.88, 1.943], [5.849, 8.969, 2.434], [2.434, 4.657, 0.327], [5.981, 3.532, 10.724], [0.256, 8.856, 7.482], [10.726, 6.736, 10.526], [9.481, 3.634, 10.064], [7.642, 6.947, 0.023], [2.776, 1.135, 0.706], [7.042, 4.345, 7.64], [8.615, 10.741, 8.022], [4.528, 6.469, 9.159], [5.186, 6.6, 5.376], [0.997, 2.047, 3.957], [7.645, 0.625, 0.193]]}}, "structure_relaxed_by_dft": {"cubic_cell_side_angstrom": 11.029, "positions_angstrom": {"In": [[1.551, 7.427, 2.523], [3.688, 9.095, 7.401], [8.997, 9.112, 2.725], [5.294, 9.415, 10.339], [8.24, 7.118, 6.305], [10.633, 1.06, 0.866]], "O": [[1.314, 1.011, 2.029], [10.946, 4.991, 9.368], [1.958, 10.575, 4.294], [5.649, 1.69, 4.534], [8.298, 9.342, 6.532], [5.307, 1.821, 9.786], [9.039, 5.447, 10.954], [4.384, 1.635, 1.697], [10.638, 0.581, 3.878], [6.436, 5.424, 0.591], [9.353, 1.517, 10.211], [4.894, 7.792, 1.002], [0.173, 2.566, 5.67], [4.765, 10.532, 8.582], [1.822, 2.794, 0.063], [10.227, 9.976, 8.659], [6.318, 8.209, 5.847], [5.498, 7.16, 3.464], [4.644, 1.643, 7.095], [5.422, 4.677, 8.875], [5.373, 4.443, 3.252], [0.018, 9.11, 3.118], [3.556, 5.529, 4.978], [0.527, 5.404, 0.962], [7.212, 9.764, 3.909], [6.693, 5.538, 6.034], [9.238, 8.025, 10.612], [2.803, 5.784, 9.855], [9.797, 3.33, 7.809], [9.044, 10.856, 1.419], [9.224, 1.035, 6.761], [7.576, 3.485, 9.418], [7.319, 10.633, 9.512], [10.059, 3.2, 0.971], [2.713, 8.065, 4.105], [6.225, 10.334, 0.921], [4.389, 7.032, 7.219], [0.525, 6.431, 4.115], [6.591, 0.046, 6.288], [9.001, 7.42, 4.248], [1.283, 5.091, 6.805], [1.026, 0.169, 10.438], [10.926, 9.787, 5.754], [7.071, 2.383, 0.882], [0.507, 1.467, 8.031], [2.908, 1.341, 9.08], [4.176, 9.798, 5.58], [1.867, 10.131, 8.302], [1.947, 8.094, 6.677], [0.805, 7.84, 9.207], [6.972, 2.66, 6.655], [9.564, 5.188, 5.459], [10.247, 7.226, 7.002], [8.452, 5.699, 7.968], [3.336, 10.285, 0.157], [4.332, 4.146, 0.661], [2.894, 5.888, 1.917], [0.629, 3.694, 2.961], [0.977, 8.034, 0.675], [7.546, 8.013, 1.741], [6.242, 7.53, 9.631], [2.855, 2.463, 4.328], [9.618, 5.341, 2.727], [3.638, 8.307, 9.447], [4.207, 9.954, 2.987]], "Si": [[10.446, 2.054, 6.967], [0.347, 10.222, 4.296], [6.991, 9.675, 5.543], [10.651, 4.372, 1.933], [9.917, 6.071, 4.16], [3.287, 9.618, 4.262], [5.937, 1.561, 6.09], [1.476, 0.592, 8.894], [4.469, 1.112, 8.613]], "Sn": [[4.505, 2.707, 3.334], [1.965, 6.441, 5.603], [1.95, 9.094, 10.314], [10.449, 5.216, 7.343], [4.932, 5.879, 1.93], [5.814, 8.954, 2.419], [2.412, 4.638, 0.346], [5.97, 3.523, 10.705], [0.253, 8.841, 7.452], [10.716, 6.714, 10.496], [9.465, 3.607, 10.038], [7.634, 6.926, 0.007], [2.802, 1.133, 0.698], [7.035, 4.332, 7.634], [8.578, 10.729, 8.007], [4.508, 6.449, 9.133], [5.172, 6.557, 5.348], [1.017, 2.022, 3.936], [7.619, 0.626, 0.209]]}}, "run_times": ["melt and quench on the learned potential PET-MAD-S 1.6 (with VASP's single points, to correct its pressure), 6 runs (99 to 102 atoms): 3,164 to 5,698 s each on 16 vCPUs (AMD EPYC, Intel Xeon).", "r²SCAN+rVV10 relaxation in VASP, 6 runs (99 to 102 atoms): 625 to 1,746 s each on 16 vCPUs (AMD EPYC).", "r²SCAN response to a field in VASP, 4 runs (99 to 102 atoms): 1,455 to 2,463 s each on 16 vCPUs (AMD EPYC, Intel Xeon).", "r²SCAN+rVV10 force constants in VASP, 4 runs (99 to 102 atoms): 1,046 to 1,586 s each on 16 vCPUs (AMD EPYC).", "r²SCAN+rVV10 elastic constants in VASP, 5 runs (99 to 102 atoms): 1,037 to 1,636 s each on 16 vCPUs (AMD EPYC, Intel Xeon).", "HSE06 levels in VASP, 4 runs (99 to 102 atoms): 170 to 320 s each on 16 vCPUs (AMD EPYC, Intel Xeon).", "r²SCAN optical spectrum in VASP, 4 runs (99 to 102 atoms): 930 to 2,514 s each on 16 vCPUs (AMD EPYC, Intel Xeon).", "r²SCAN+rVV10 elastic constants in VASP, with no result: 1,874 s on 16 vCPUs (AMD EPYC)."]}